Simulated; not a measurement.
{"formula": "RbGdF4", "space_group": "P4/mmm", "property": "Mössbauer parameters", "of": {"nucleus": "155Gd"}, "method": {"name": "r²SCAN", "program": "dft", "known_error": "In our tests its isomer shifts missed 17 measured ones by 0.02 mm/s on average, of a range of 0.7."}, "notes": ["The parameters are for atoms at rest. Velocities are for the γ ray of 86.5 keV. The coupling is eQVzz, for the ground level's tabulated quadrupole moment Q of +1270 mb (Stone, IAEA, INDC(NDS)-0833, 2021).", "The isomer shift is against a source in SmPd₃, from the density at the nucleus by a straight line that is fitted to the measured shifts of 17 sites. Thirteen of those sites are in closely related silicides, and none is in an oxide. In our tests on three metals, Vzz was 0.4 to 1.6 times the measured one.", "Spin–orbit coupling is left out, which can move the gradients at and beside Gd. In our tests it moved some heavy elements' by next to nothing, and Bi's in Bi₂Se₃ by over half.", "The gradients are those of the magnetic state, whose order, uneven filling of the orbitals or slight distortion can give a site a gradient or an asymmetry that the structure's symmetry forbids.", "The remaining notes are on the crystal's structure and ground state.", "The gap of a halide in r²SCAN is typically 25 to 35% too narrow, by our tests.", "r²SCAN can choose the wrong magnetic order, or give one to a crystal that really has none."], "caution": "The crystal's structure or ground state is in some doubt; see the notes after the results.", "structure": {"cell": {"a": 3.917, "c": 6.551}, "sites": [["Rb", "1a", 0, 0, 0], ["Gd", "1d", 0.5, 0.5, 0.5], ["F", "4i", 0, 0.5, 0.3046]], "relaxed_in": "r²SCAN", "starting_structure": "a calculated one, made by putting other elements into a structure from the Materials Project or the Crystallography Open Database and relaxing it with the learned potential PET-OMat"}, "values": {"sites": {"Gd": {"isomer_shift_mm_per_s": 0.63, "quadrupole_coupling_mm_per_s": 3.26, "Vzz_1e21_V_per_m2": 7.4, "asymmetry": 0, "Vzz_axis": "along c"}}}, "ground_state": {"method": "r²SCAN", "program": "dft", "energy_above_hull_meV_per_atom": 28, "magnetic_order": "ferromagnetic", "kind_of_order_is_decided_in_this_method": false}, "notes_on_the_results": {"notes": ["No hyperfine field is given, since in our tests at Eu and Gd its contact part was 3 to 8 times the whole measured field.", "The remaining notes are on the crystal's structure and ground state.", "The crystal lies 28 meV per atom above another structure of this formula, one built by analogy with a form of RbNdF₄, in space group Pnma.", "The magnetic order is undecided, since the lowest states are too close to rank with confidence."]}, "run_times": {"this_property": ["r²SCAN single point with electric field gradients (6 atoms, 392 k-points, spin-polarised): 36 s on 4 vCPUs (Intel Xeon)."]}}